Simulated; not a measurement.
{"formula": "Ba2Hf7O16", "space_group": "R-3", "property": "spin–orbit splittings at the band edges", "method": {"name": "r²SCAN with spin–orbit coupling", "program": "dft", "known_error": "In our tests on 11 semiconductors with no atom heavier than tellurium, r²SCAN's split-off energies were typically 5% under the measured ones (in Carrier and Wei, arXiv:cond-mat/0403409), while its gaps are usually too narrow, and its spin splittings have had only one test against measurement (Sakano et al., arXiv:1205.3005)."}, "notes": ["The bands, and so the gap, were made self-consistent with spin–orbit coupling, with no atom moved.", "The crystal has an inversion, which with time reversal keeps every level twofold, so no band's spins are split.", "Coordinates of k are in the reciprocal axes of the conventional cell.", "The remaining notes are on the crystal's structure and ground state.", "The gap in r²SCAN is typically 20 to 30% too narrow, by our tests."], "values": {"r²SCAN_gap_without_the_coupling_eV": 4.62, "r²SCAN_gap_with_the_coupling_eV": 4.62, "valence_top_at": "zone-boundary point k = (0, 0, 1.5)", "conduction_bottom_at": "near k = (0.33, 0.33, 0)", "valence_spin_splitting_meV": 0, "valence_spin_splitting_coefficient_α_eV_Å": 0, "conduction_spin_splitting_meV": 0, "conduction_spin_splitting_coefficient_α_eV_Å": 0}, "structure": {"cell": {"a": 6.437, "c": 27.028}, "sites": [["Ba", "6c", 0, 0, 0.3339], ["Hf", "3a", 0, 0, 0], ["Hf", "18f", 0.0028, 0.3672, 0.8835], ["O", "6c", 0, 0, 0.2337], ["O", "6c", 0, 0, 0.4328], ["O", "18f", 0.0053, 0.2677, 0.9549], ["O", "18f", 0.0126, 0.285, 0.1373]], "relaxed_in": "r²SCAN", "starting_structure": "a calculated one from the Materials Project"}, "ground_state": {"method": "r²SCAN", "program": "dft", "energy_above_hull_meV_per_atom": 46, "magnetic_order": "none"}, "notes_on_the_results": {"notes": ["Without the coupling, the valence edge at the zone-boundary point k = (0, 0, 1.5) has three levels within 238 meV. With it, the second pair of levels there lies 182 meV lower than the first, and the third 295 meV lower. The closest fit to one threefold level has a split-off energy of 135 meV. That doesn't count as a value, since without the coupling another level lies only 242 meV beyond them, and may be among those pairs.", "Without the coupling, the conduction edge isn't a threefold level that lies clear of the other bands, so it gets no split-off energy."]}, "run_times": {"this_property": ["r²SCAN+SOC single point with band energies (25 atoms, 32 k-points, with a search for the band edges over many further k-points): 26 s on 16 vCPUs (AMD EPYC)."]}}